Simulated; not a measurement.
{"formula": "Li3PuO4", "space_group": "I4/mmm", "property": "altermagnetism and spin splitting", "method": {"name": "r²SCAN+U (U = 1 eV on Pu)", "program": "dft", "known_error": "Its classing of a given order agreed with a second analysis for all 137 antiferromagnets in our tests, so it is as sure as the calculated order and structure."}, "notes": ["The values leave out spin–orbit coupling.", "The remaining notes are on the crystal's structure and ground state.", "The moments on plutonium are the spins alone, without the orbital moment, which opposes the spin and is usually as large or larger. The real moments on plutonium, and their order, may be quite different, or they may vanish.", "r²SCAN+U can choose the wrong magnetic order, or give one to a crystal that really has none."], "caution": "The crystal's structure or ground state is in some doubt; see the notes after the results.", "values": {"is_altermagnet": false, "largest_spin_moment_within_a_sphere_μB": 2.68}, "structure": {"cell": {"a": 4.464, "c": 8.279}, "sites": [["Li", "2a", 0, 0, 0], ["Li", "4d", 0, 0.5, 0.25], ["Pu", "2b", 0, 0, 0.5], ["O", "4c", 0, 0.5, 0], ["O", "4e", 0, 0, 0.2628]], "relaxed_in": "r²SCAN+U (U = 1 eV on Pu)", "starting_structure": "a calculated one from the Alexandria database"}, "ground_state": {"method": "r²SCAN+U", "program": "dft", "energy_above_hull_meV_per_atom": 0, "magnetic_order": "antiferromagnetic"}, "notes_on_the_results": {"notes": ["In the calculated order, spins are opposed in all of the Pu–Pu pairs at 4.46 Å and in half at 5.21 Å. The real crystal's pattern can be another.", "It isn't an altermagnet, since a translation takes one spin's atoms to the other's, which makes the two spins' bands the same at every k-point. None of the orders that were searched is one.", "The remaining notes are on the crystal's structure and ground state.", "An order of the f orbitals strains the crystal by up to 0.6% and shifts atoms by up to 0.02 Å, which is averaged out in the structure that is given."]}}